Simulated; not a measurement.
{"formula": "CaBi2PdO6", "space_group": "R3", "property": "spin–orbit splittings at the band edges", "method": {"name": "r²SCAN with spin–orbit coupling", "program": "dft", "known_error": "In our tests on 11 semiconductors with no atom heavier than tellurium, r²SCAN's split-off energies were typically 5% under the measured ones (in Carrier and Wei, arXiv:cond-mat/0403409), while its gaps are usually too narrow, and its spin splittings have had only one test against measurement (Sakano et al., arXiv:1205.3005)."}, "notes": ["The bands, and so the gap, were made self-consistent with spin–orbit coupling, with no atom moved.", "Coordinates of k are in the reciprocal axes of the conventional cell.", "The remaining notes are on the crystal's structure and ground state.", "In our tests on compounds of Rh, Ir, Pd, Pt or Au with oxygen or a halogen, the gap in r²SCAN was typically 30 to 50% narrower than HSE06's, which may itself be too wide."], "caution": "Some of these results are doubtful; see the notes after them.", "values": {"r²SCAN_gap_without_the_coupling_eV": 1.37, "r²SCAN_gap_with_the_coupling_eV": 1.3, "valence_top_at": "zone-boundary point k = (0, 0, 1.5)", "conduction_bottom_at": "near k = (0.52, −0.47, 0.92)", "valence_spin_splitting_meV": 0, "valence_spin_splitting_coefficient_α_eV_Å": "under 0.05", "conduction_spin_splitting_meV": 38, "conduction_spin_splitting_coefficient_α_eV_Å": 0.33}, "structure": {"cell": {"a": 5.8, "c": 14.47}, "sites": [["Ca", "3a", 0, 0, 0], ["Bi", "3a", 0, 0, 0.2189], ["Bi", "3a", 0, 0, 0.7254], ["Pd", "3a", 0, 0, 0.5151], ["O", "9b", 0.0062, 0.4121, 0.7779], ["O", "9b", 0.0457, 0.7636, 0.602]], "relaxed_in": "r²SCAN", "starting_structure": "a calculated one from the Alexandria database"}, "ground_state": {"method": "r²SCAN", "program": "dft", "energy_above_hull_meV_per_atom": 58, "magnetic_order": "none"}, "notes_on_the_results": {"notes": ["r²SCAN's gap with the coupling, 1.30 eV, is well under HSE06's with spin–orbit coupling, 2.25, which can make the spin splittings many times too large.", "Without the coupling, neither edge is a threefold level that lies clear of the other bands, so no split-off energy is given.", "Spins at the valence edge: the band's two branches lie within 1 meV of each other. Near the zone-boundary point k = (0, 0, 1.5) they have no splitting that is linear in k, or one with a coefficient under 0.05 eV Å. The fit gives about 0.048, which is too small to be resolved here.", "Spins at the conduction edge: the band's two branches lie 38 meV apart. The edge lies 0.062 Å⁻¹ from the zone-boundary point k = (0, 0.5, 1), where time reversal makes them meet, and 9.6 meV lower than the band there. Near that point they part by 2αk, with a linear coefficient α of 0.33 eV Å roughly along [3 1 1], 0.17 roughly along [2 2 −1], and next to nothing at right angles to both. The spins mix Rashba's pattern with a radial one. Their component along any one axis makes up at most 79% of their squared length, with each direction of k weighted by its splitting squared. Rashba's pattern makes up 61% of the spins' squared length, with the same weights."]}, "run_times": {"this_property": ["r²SCAN+SOC single point with band energies (10 atoms, 4×4×4 k-mesh, with a search for the band edges over many further k-points): 28 s on 16 vCPUs (AMD EPYC)."]}}